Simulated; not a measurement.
{"material": "amorphous SiO₂/largely crystalline HfO₂ with an oxide layer of 50% La and 50% Y", "family": "dipole layers between amorphous silica and largely crystalline hafnia", "design": {"dopant": "Y", "codopant": "La", "share": 50}, "added_cations_1e14_per_cm2": {"La": 3.63, "Y": 3.63}, "method": "Learned potentials made this structure. NEP89 quenched the two films, and PET-MAD relaxed them, and then, with every mass set to 25 u, melted the middle of the stack at 5000 K, held it at 3200 K for 4.5 ps, cooled it to 1400 K in 9 ps and then to 100 K, and relaxed it. r²SCAN at 500 eV (PAW, Γ point, dipole correction) then relaxed it for up to 12 steps, towards 0.12 eV/Å. Atoms tagged 0 stayed where the potentials put them, and those tagged 2 moved as one body. The undoped stacks' and crystalline oxides' values were calculated beforehand in the DFT code, with the same PAW files. A threshold shift is the vacuum step of a blank, which is the same stack with a layer of HfO₂, less this stack's.", "check_against_measurements": "This method missed its check: for six elements, differences between mean shifts were 0.32 V off, where 0.25 was allowed and predicting no change gives 0.44. That supports a large change's direction, and not its size. The other quantities are unchecked. Measured with Y alone, in other stacks: −0.14 V for 0.1 nm of its oxide, and −0.22 V for 0.7 nm (Zheng et al., IEEE Transactions on Electron Devices, 2022).", "limits": "There is no silicon channel, gate metal or fixed charge, and the layer was put at the interface by hand. The potentials have no explicit long-range electrostatics. PET-MAD's energies favour large dipoles more than r²SCAN's do, so it probably exaggerates differences between layers. The slab's free faces can set its gap. The melt's height is fixed by an assumed volume for each oxide, which the added thickness mostly repeats.", "note": "This is one small glass. Its step scatters from glass to glass by 0.6 to 1.2 V, depending on the layer, so only the mean of many is a prediction. A state's shares are as the DFT code divides it among the atoms, and another division would give other shares.", "zero_of_the_shifts": "The blank only adds HfO₂ to HfO₂, which should shift nothing, yet its vacuum step lies 0.26 ± 0.05 V from that of the stack with no layer, for an unknown cause. So the zero of these shifts is unsure by about that much, and those from the blank were mostly more negative than the measured ones.", "threshold_shift_of_all_cells_V": {"mean": -0.47, "standard_error": 0.073, "cells": 127, "mean_from_the_stack_with_no_layer": -0.209}, "r2SCAN": {"vacuum_step_hafnia_less_silica_eV": -0.842, "slab_gap_eV": 4.368, "highest_filled_state_shares": {"O": 0.95, "Si": 0.01, "Hf": 0.03, "Y": 0.0, "La": 0.01}, "lowest_empty_state_shares": {"O": 0.46, "Si": 0.02, "Hf": 0.16, "Y": 0.08, "La": 0.29}, "threshold_shift_V": -0.448, "largest_force_left_eV_per_angstrom": 0.088, "dopants": {"La": {"effective_coordination_number": 5.51, "oxygen_bond_angstrom": 2.447, "share_of_its_oxygens_on_Si": 0.33, "share_of_its_oxygens_on_Hf": 0.62}, "Y": {"effective_coordination_number": 4.63, "oxygen_bond_angstrom": 2.22, "share_of_its_oxygens_on_Si": 0.71, "share_of_its_oxygens_on_Hf": 0.18}}, "Si_O_Si_bridges": 41, "oxygens_on_one_Si": 14, "O_O_bonds": 0}, "structure_from_the_learned_potentials": {"cell_angstrom": [10.5, 10.5, 29.0], "elements": "O O O Si O Si Si Si Si O O O Si O O Si O O Si O Si O O Si O Si O Si O Si O O O O O Si O O Si O Si O O O O O O Si O O O O O O O Si O Si Si Si Si O Si O O O O O Si O O O O Hf O Hf Hf O O O O O O O O O Hf Hf O O O Hf O Hf O O O O Hf O Hf O O O Hf O Hf Hf O O O O Hf Hf Hf O Hf Hf O Hf O O O Hf Hf Hf O O O Hf O Hf O O O O O O O O Hf O O O O O O Y O La O O La O O O Y O Y O O La La Y", "tags": "10100111100101111100001100001000111111010101001000010001111010110101010022122122122221112121112222212211211121221221111211112212122111212111122211111111111111111111", "positions_angstrom": [[2.879, 5.534, 10.064], [8.64, 5.703, 7.365], [2.334, 9.864, 8.824], [5.654, 4.928, 6.555], [6.681, 10.021, 8.664], [5.939, 0.918, 8.94], [8.892, 6.854, 12.628], [2.746, 6.784, 14.092], [1.696, 4.882, 9.107], [6.353, 4.644, 8.001], [8.553, 8.902, 7.246], [5.039, 10.029, 16.057], [1.719, 0.686, 8.346], [7.648, 2.905, 12.028], [5.334, 6.45, 10.77], [10.439, 8.899, 10.741], [4.68, 0.498, 9.864], [0.457, 10.043, 11.691], [2.967, 1.622, 5.776], [2.766, 3.223, 5.465], [8.082, 9.222, 8.744], [2.188, 3.916, 7.834], [7.412, 7.868, 9.566], [0.515, 2.499, 10.509], [8.873, 7.211, 5.217], [7.969, 4.474, 8.211], [9.904, 9.843, 5.205], [2.728, 4.519, 6.419], [1.807, 7.924, 14.811], [0.227, 0.651, 5.746], [0.451, 7.987, 6.587], [4.494, 1.259, 5.283], [3.131, 6.899, 12.452], [9.369, 9.562, 9.653], [8.108, 4.241, 9.817], [2.491, 8.352, 9.2], [1.488, 1.62, 9.611], [5.821, 9.091, 11.375], [8.563, 2.838, 5.823], [0.891, 2.431, 12.069], [8.208, 5.837, 5.794], [6.907, 1.89, 9.763], [2.876, 1.287, 7.371], [4.381, 4.586, 12.163], [8.455, 3.114, 7.437], [5.592, 3.574, 5.689], [4.156, 6.772, 14.948], [9.53, 8.482, 6.033], [0.432, 0.506, 7.362], [6.58, 5.996, 5.746], [1.726, 0.815, 5.084], [1.11, 8.043, 9.981], [4.114, 5.325, 6.68], [0.811, 6.047, 8.373], [7.326, 1.817, 5.408], [6.437, 7.694, 10.851], [3.489, 10.331, 12.136], [5.61, 1.025, 16.27], [4.373, 9.782, 10.945], [1.43, 6.865, 7.121], [8.065, 2.69, 10.514], [1.761, 5.754, 5.97], [3.84, 5.895, 11.367], [0.705, 4.056, 10.066], [8.563, 4.352, 5.138], [9.717, 7.735, 11.601], [5.712, 1.647, 7.522], [3.772, 8.432, 10.167], [5.797, 2.002, 5.951], [7.298, 6.997, 12.104], [2.737, 7.598, 7.751], [9.898, 2.016, 5.442], [8.29, 3.069, 22.102], [9.764, 10.068, 23.487], [9.357, 2.906, 14.786], [9.766, 3.068, 23.487], [1.927, 8.318, 22.384], [6.595, 8.271, 20.179], [0.56, 4.816, 23.855], [3.04, 6.568, 22.099], [6.972, 4.87, 20.234], [5.761, 6.57, 21.905], [8.619, 1.319, 23.915], [3.368, 4.818, 23.913], [8.288, 6.571, 22.103], [9.58, 2.926, 17.987], [5.687, 3.048, 19.843], [3.07, 1.182, 18.659], [0.559, 8.319, 23.858], [9.52, 10.123, 17.984], [5.76, 10.068, 21.906], [0.393, 10.025, 19.678], [3.725, 4.571, 16.717], [5.611, 6.43, 19.751], [0.513, 3.067, 21.899], [5.808, 1.318, 23.862], [3.042, 3.068, 22.099], [8.619, 8.32, 23.916], [4.514, 3.067, 23.489], [6.988, 1.306, 20.268], [7.177, 1.32, 22.391], [3.366, 1.319, 23.912], [1.915, 2.956, 18.257], [8.179, 8.245, 16.466], [7.178, 4.819, 22.389], [1.713, 4.866, 20.188], [5.619, 10.179, 19.856], [8.179, 8.354, 18.462], [0.511, 10.067, 21.9], [4.006, 9.769, 18.841], [0.511, 6.569, 21.9], [8.62, 4.821, 23.914], [8.292, 4.814, 18.487], [7.175, 8.32, 22.392], [1.929, 4.817, 22.384], [1.727, 1.238, 20.254], [0.372, 6.653, 19.706], [2.906, 5.106, 18.376], [6.967, 10.081, 18.412], [4.511, 10.068, 23.49], [9.579, 8.428, 19.945], [4.684, 1.703, 17.476], [4.465, 4.61, 19.658], [7.479, 3.156, 15.317], [1.928, 1.319, 22.383], [9.764, 6.569, 23.487], [7.851, 4.734, 16.45], [5.808, 4.818, 23.859], [9.376, 6.588, 18.265], [4.511, 6.567, 23.489], [5.763, 3.068, 21.905], [8.213, 1.274, 18.534], [4.453, 1.47, 20.123], [9.737, 4.714, 19.9], [3.366, 8.318, 23.911], [1.577, 8.355, 20.223], [0.559, 1.319, 23.855], [4.13, 6.878, 18.516], [1.922, 5.346, 14.124], [9.722, 1.298, 19.945], [0.396, 3.043, 19.726], [3.039, 10.069, 22.1], [8.288, 10.069, 22.103], [5.807, 8.318, 23.864], [6.852, 6.536, 18.173], [0.352, 10.41, 14.852], [1.804, 2.442, 14.605], [6.634, 4.763, 12.115], [5.56, 2.13, 15.025], [0.433, 1.678, 16.277], [9.168, 5.273, 12.616], [8.881, 7.388, 14.14], [6.75, 6.678, 15.636], [6.472, 4.598, 14.249], [1.656, 10.433, 17.877], [9.498, 2.032, 10.245], [0.282, 3.976, 13.51], [7.293, 1.356, 16.504], [10.164, 8.519, 15.466], [1.556, 6.557, 18.036], [7.068, 3.078, 18.441], [3.849, 3.836, 14.68], [3.346, 8.486, 16.982], [1.664, 0.522, 13.092]]}, "structure_after_r2SCAN": {"cell_angstrom": [10.5, 10.5, 29.0], "elements": "O O O Si O Si Si Si Si O O O Si O O Si O O Si O Si O O Si O Si O Si O Si O O O O O Si O O Si O Si O O O O O O Si O O O O O O O Si O Si Si Si Si O Si O O O O O Si O O O O Hf O Hf Hf O O O O O O O O O Hf Hf O O O Hf O Hf O O O O Hf O Hf O O O Hf O Hf Hf O O O O Hf Hf Hf O Hf Hf O Hf O O O Hf Hf Hf O O O Hf O Hf O O O O O O O O Hf O O O O O O Y O La O O La O O O Y O Y O O La La Y", "tags": "10100111100101111100001100001000111111010101001000010001111010110101010022122122122221112121112222212211211121221221111211112212122111212111122211111111111111111111", "positions_angstrom": [[2.926, 5.555, 10.004], [8.64, 5.703, 7.365], [2.317, 9.868, 8.845], [5.654, 4.928, 6.555], [6.681, 10.021, 8.664], [5.95, 0.923, 8.938], [9.003, 6.845, 12.562], [2.895, 6.84, 14.003], [1.712, 4.895, 9.095], [6.353, 4.644, 8.001], [8.553, 8.902, 7.246], [5.181, 10.217, 15.989], [1.719, 0.686, 8.346], [7.724, 2.884, 12.035], [5.411, 6.471, 10.694], [10.488, 8.938, 10.675], [4.695, 0.507, 9.862], [0.563, 10.121, 11.529], [2.967, 1.622, 5.776], [2.766, 3.223, 5.465], [8.082, 9.222, 8.744], [2.188, 3.916, 7.834], [7.462, 7.86, 9.541], [0.537, 2.515, 10.471], [8.873, 7.211, 5.217], [7.969, 4.474, 8.211], [9.904, 9.843, 5.205], [2.728, 4.519, 6.419], [1.934, 7.965, 14.69], [0.227, 0.651, 5.746], [0.451, 7.987, 6.587], [4.494, 1.259, 5.283], [3.245, 6.93, 12.355], [9.39, 9.582, 9.61], [8.103, 4.227, 9.818], [2.518, 8.355, 9.193], [1.531, 1.669, 9.573], [5.888, 9.093, 11.354], [8.563, 2.838, 5.823], [0.922, 2.437, 12.016], [8.208, 5.837, 5.794], [6.923, 1.885, 9.769], [2.876, 1.287, 7.371], [4.472, 4.582, 12.026], [8.455, 3.114, 7.437], [5.592, 3.574, 5.689], [4.318, 6.9, 14.82], [9.53, 8.482, 6.033], [0.432, 0.506, 7.362], [6.58, 5.996, 5.746], [1.726, 0.815, 5.084], [1.143, 8.012, 9.966], [4.114, 5.325, 6.68], [0.811, 6.047, 8.373], [7.326, 1.817, 5.408], [6.509, 7.703, 10.835], [3.589, 10.298, 12.15], [5.914, 1.133, 16.189], [4.434, 9.77, 10.929], [1.43, 6.865, 7.121], [8.101, 2.66, 10.509], [1.761, 5.754, 5.97], [3.92, 5.912, 11.276], [0.726, 4.084, 10.071], [8.563, 4.352, 5.138], [9.75, 7.832, 11.58], [5.712, 1.647, 7.522], [3.827, 8.447, 10.118], [5.797, 2.002, 5.951], [7.382, 6.996, 12.076], [2.737, 7.598, 7.751], [9.898, 2.016, 5.442], [8.612, 3.095, 21.828], [10.086, 10.094, 23.212], [9.618, 2.928, 14.625], [10.088, 3.094, 23.212], [2.249, 8.344, 22.109], [6.906, 8.295, 19.902], [0.882, 4.842, 23.58], [3.362, 6.594, 21.824], [7.29, 4.881, 19.971], [6.083, 6.596, 21.631], [8.941, 1.346, 23.641], [3.69, 4.844, 23.639], [8.61, 6.597, 21.828], [9.949, 3.002, 17.761], [5.984, 3.025, 19.528], [3.404, 1.194, 18.488], [0.881, 8.345, 23.583], [9.857, 10.092, 17.682], [6.082, 10.094, 21.631], [0.701, 10.03, 19.407], [4.154, 4.548, 16.501], [5.928, 6.424, 19.512], [0.835, 3.094, 21.624], [6.13, 1.344, 23.588], [3.364, 3.094, 21.824], [8.941, 8.346, 23.641], [4.836, 3.093, 23.214], [7.305, 1.344, 20.001], [7.499, 1.346, 22.116], [3.689, 1.345, 23.638], [2.283, 2.972, 18.013], [8.241, 8.341, 16.263], [7.501, 4.845, 22.114], [2.044, 4.885, 19.909], [5.934, 10.221, 19.604], [8.434, 8.357, 18.243], [0.833, 10.093, 21.625], [4.301, 9.796, 18.647], [0.833, 6.595, 21.626], [8.942, 4.847, 23.64], [8.626, 4.853, 18.218], [7.497, 8.346, 22.118], [2.251, 4.843, 22.109], [2.038, 1.268, 19.995], [0.698, 6.685, 19.405], [3.27, 5.116, 18.115], [7.311, 10.133, 18.184], [4.833, 10.094, 23.215], [9.892, 8.437, 19.687], [5.223, 1.826, 17.563], [4.788, 4.627, 19.421], [7.713, 3.191, 15.043], [2.25, 1.345, 22.108], [10.086, 6.595, 23.212], [8.106, 4.733, 16.196], [6.13, 4.844, 23.585], [9.739, 6.669, 17.899], [4.834, 6.593, 23.215], [6.085, 3.094, 21.63], [8.535, 1.311, 18.297], [4.736, 1.468, 20.0], [10.075, 4.802, 19.626], [3.688, 8.344, 23.637], [1.911, 8.383, 19.925], [0.881, 1.345, 23.58], [4.488, 6.886, 18.231], [2.125, 5.379, 14.06], [10.06, 1.316, 19.652], [0.742, 3.108, 19.46], [3.361, 10.095, 21.825], [8.61, 10.095, 21.828], [6.129, 8.344, 23.59], [7.206, 6.522, 17.966], [0.484, 10.416, 14.704], [2.047, 2.449, 14.431], [6.723, 4.781, 11.958], [5.763, 2.204, 14.943], [0.697, 1.679, 16.123], [9.314, 5.277, 12.446], [9.061, 7.296, 14.092], [6.881, 6.674, 15.481], [6.608, 4.644, 14.063], [1.982, 10.466, 17.643], [9.529, 2.035, 10.175], [0.472, 4.054, 13.406], [7.604, 1.411, 16.271], [10.291, 8.55, 15.413], [1.908, 6.56, 17.759], [7.479, 3.113, 18.224], [4.053, 3.814, 14.454], [3.535, 8.529, 16.808], [1.749, 0.543, 12.994]]}, "run_times": ["melt and quench of 2 cells with the learned potential PET-MAD, 64 runs (164 atoms): 2,555 to 6,030 s each on 4 vCPUs (AMD EPYC, Intel Xeon).", "r²SCAN relaxation, 128 runs (164 atoms): 91 to 1,056 s each on 16 vCPUs (AMD EPYC, Intel Xeon).", "HSE06 single point, 4 runs (164 atoms): 394 to 1,043 s each on 16 vCPUs (AMD EPYC, Intel Xeon)."]}